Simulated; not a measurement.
{"formula": "Y3InS6", "space_group": "Pnnm", "property": "electric field gradients and quadrupole couplings", "method": {"name": "r²SCAN", "program": "dft", "known_error": "In our tests on 74 crystals, 83 quadrupole couplings of various elements lay typically 10% from the measured ones, and within 25% four times in five, though small ones can be far off."}, "notes": ["The gradients are for atoms at rest. Vzz is the tensor's principal value of largest size. A coupling is the size of eQVzz/h, for the isotope's tabulated quadrupole moment Q (Stone, IAEA, INDC(NDS)-0833, 2021). A site's number counts its element's sites in the structure's order.", "Spin–orbit coupling is left out, which can move the gradients at and beside In. In our tests it moved some heavy elements' by next to nothing, and Bi's in Bi₂Se₃ by over half.", "The remaining notes are on the crystal's structure and ground state.", "The gap in r²SCAN is typically 20 to 30% too narrow, by our tests."], "structure": {"cell": {"a": 13.51, "b": 16.473, "c": 3.847}, "sites": [["Y", "4g", 0.2488, 0.1073, 0], ["Y", "4g", 0.3105, 0.8543, 0], ["Y", "4g", 0.4612, 0.2757, 0], ["In", "2a", 0, 0, 0], ["In", "2c", 0, 0.5, 0], ["S", "4g", 0.1116, 0.8824, 0], ["S", "4g", 0.1126, 0.2539, 0], ["S", "4g", 0.1821, 0.713, 0], ["S", "4g", 0.1919, 0.4796, 0], ["S", "4g", 0.404, 0.5861, 0], ["S", "4g", 0.4805, 0.1047, 0]], "relaxed_in": "r²SCAN", "starting_structure": "a calculated one from the Materials Cloud three-dimensional crystals database, as copied in the data set Massive Atomic Diversity"}, "values": {"sites": {"Y1": {"Vzz_1e21_V_per_m2": -4.4, "asymmetry": 0.59}, "Y2": {"Vzz_1e21_V_per_m2": -4.11, "asymmetry": 0.28}, "Y3": {"Vzz_1e21_V_per_m2": 3.52, "asymmetry": 0.72}, "In1": {"Vzz_1e21_V_per_m2": -17.6, "asymmetry": 0.01, "Vzz_axis": "towards a neighbouring S", "isotope": "115In", "quadrupole_coupling_size_MHz": 329, "highest_NQR_line_MHz": 54.8}, "In2": {"Vzz_1e21_V_per_m2": -1.34, "asymmetry": 0.53, "Vzz_axis": "along c", "isotope": "115In", "quadrupole_coupling_size_MHz": 24.9, "highest_NQR_line_MHz": 4.06}, "S1": {"Vzz_1e21_V_per_m2": 6.34, "asymmetry": 0.12, "isotope": "33S", "quadrupole_coupling_size_MHz": 10.6, "highest_NQR_line_MHz": 5.33}, "S2": {"Vzz_1e21_V_per_m2": -2.51, "asymmetry": 0.28, "isotope": "33S", "quadrupole_coupling_size_MHz": 4.22, "highest_NQR_line_MHz": 2.14}, "S3": {"Vzz_1e21_V_per_m2": -2.25, "asymmetry": 0.46, "isotope": "33S", "quadrupole_coupling_size_MHz": 3.77, "highest_NQR_line_MHz": 1.95}, "S4": {"Vzz_1e21_V_per_m2": 0.74, "asymmetry": 0.42, "isotope": "33S", "quadrupole_coupling_size_MHz": 1.25, "highest_NQR_line_MHz": 0.643}, "S5": {"Vzz_1e21_V_per_m2": -4.61, "asymmetry": 0.42, "isotope": "33S", "quadrupole_coupling_size_MHz": 7.73, "highest_NQR_line_MHz": 3.98}, "S6": {"Vzz_1e21_V_per_m2": -2.45, "asymmetry": 0.48, "isotope": "33S", "quadrupole_coupling_size_MHz": 4.11, "highest_NQR_line_MHz": 2.13}}}, "ground_state": {"method": "r²SCAN", "program": "dft", "energy_above_hull_meV_per_atom": 12, "magnetic_order": "none"}, "notes_on_the_results": {"notes": ["By Löwdin's projections, In1's p orbital along the axis of Vzz holds 0.58 electrons, and the two across it 0.50 each on average; In2's p orbital along the axis of Vzz holds 0.54 electrons, and the two across it 0.54 each on average. These counts move charge from anions to cations, so they compare only between sites with like neighbours, and to about 0.03 electron. In our tests an imbalance of under 0.2 electron followed the gradient poorly."]}, "run_times": {"this_property": ["r²SCAN single point with electric field gradients (40 atoms, 60 k-points): 16 s on 16 vCPUs (AMD EPYC).", "r²SCAN single point (40 atoms, 60 k-points): 32 s on 16 vCPUs (AMD EPYC).", "Together these used 13 vCPU-minutes."]}}